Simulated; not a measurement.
{"formula": "Sc4GaGeO", "space_group": "Cmcm", "property": "magnetic ground state among collinear orders", "method": {"name": "r²SCAN", "program": "dft", "known_error": "On metals with no moment on V to Ni or in an f shell in our tests, it told rightly whether a magnet has a net moment or is an antiferromagnet in 4 of 7, gave moments to 7 of 18 that have no magnetic order, and made weak magnets' moments several times too large. Its competing phases and elements may have used any of our builds. Put on one zero, their energies agreed within 0.13 meV per atom in nine of ten, but about one magnetic run in fifty ended in another state."}, "notes": ["The moments are spins alone, and a site's is that within a sphere whose radius is about 0.4 of its atom's shortest bond.", "A label such as Sc1 counts that element's sites, in the structure's order.", "The polarisation is averaged over about 0.1 eV."], "caution": "Some of these results are doubtful; see the notes after them.", "values": {"magnetic_order": "ferromagnetic", "kind_of_order_is_decided_in_this_method": true, "net_moment_μB_per_formula_unit": 0.94, "magnetisation_T": 0.085, "site_moments_μB": {"Sc1": 0.22, "Sc2": 0.12, "Sc3": 0.08, "Ge": -0.03}, "spin_polarisation_at_fermi_level_percent": 76, "list_of_orders": [{"order": "parallel spins", "energy_meV_per_magnetic_atom": 0}, {"order": "spins opposed in none of the Sc1–Sc1 pairs at 5.90 Å and all at 6.52 Å", "energy_meV_per_magnetic_atom": 12.2}, {"order": "spins opposed in half of the Sc1–Sc1 pairs at 5.90 Å and half at 6.52 Å", "energy_meV_per_magnetic_atom": 14.6}, {"order": "no moments", "energy_meV_per_magnetic_atom": 18.8}]}, "structure": {"cell": {"a": 5.904, "b": 14.685, "c": 5.904}, "sites": [["Sc", "4c", 0, 0.0793, 0.25], ["Sc", "4c", 0, 0.4204, 0.25], ["Sc", "8d", 0.25, 0.25, 0], ["Ga", "4c", 0, 0.6116, 0.25], ["Ge", "4c", 0, 0.8879, 0.25], ["O", "4c", 0, 0.2522, 0.25]], "relaxed_in": "r²SCAN", "starting_structure": "a calculated one from the Alexandria database"}, "ground_state": {"method": "r²SCAN", "program": "dft", "energy_above_hull_meV_per_atom": 74}, "notes_on_the_results": {"notes": ["By their coarse meshes of k-points, the list's energies can be several meV off.", "The pairs that O bridges at over 140° are Sc–O–Sc at 5.01 Å (180°). DFT often gives a metal weak moments that the real one lacks, so this one's may not be real.", "This is the lowest state found from nine collinear starts. The list's distances and energies, per magnetic atom, are from rougher runs with fewer k-points, on the structure relaxed from parallel spins. With the two compared states relaxed and with the full k-points, the best other state lies 11.2 meV per magnetic atom higher. The atoms that count as magnetic here are half of the Sc."]}}